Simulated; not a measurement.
{"property": "hyperfine couplings of a paramagnetic defect, as ESR and ENDOR would see them", "host": "monoclinic HfO₂", "formula": "HfO2", "defect": "C on a site of O next to F on a site of O", "symbol": "C_O–F_O", "charge": 2, "spin_S": "1/2", "lies_on": "site 2 of O's 2 kinds (3 Hf at a mean 2.08 Å in the crystal) and site 2 of O's 2 kinds (3 Hf at a mean 2.08 Å in the crystal)", "method": "Every coupling is calculated by DFT, and not measured, in the plane-wave PAW program VASP 6.6.1 (a patched build), with the tensors as in Szász, Hornos, Marsman and Gali (Phys. Rev. B 88, 075202). Each is under its method's name: the screened hybrid HSE06; DD-PBE0, an unscreened hybrid with a share of 1/ε∞ = 0.22 of exact exchange (with ε∞ from r²SCAN in our DFT code); the meta-GGA r²SCAN; or the GGA PBEsol. With less exact exchange a trapped carrier tends to spread further. The cell has 144 sites, on r²SCAN's lattice from our DFT code, with the Γ point alone, a cutoff of 400 eV and the PAW files C, F, Hf_sv and O. The starting structure and the spin came from an earlier search over sites, shapes and spins, in r²SCAN and HSE06 in our DFT code. HSE06 relaxed it at that spin, aiming at forces under 0.05 eV/Å. Each method was then made self-consistent at that one structure and spin, from HSE06's orbitals. The contact term includes VASP's perturbative term for the core's polarisation at C, F and O, which VASP finds with a GGA's potential in every method. It leaves out the frozen core's polarisation at Hf. No quadrupole coupling is given for Hf, as the field gradient there depends too much on the PAW file or on spin–orbit coupling. The calculation is scalar-relativistic, with no spin–orbit coupling, and so has no g shift and no orbital term. It has no vibrations either. Nuclear spins, moments and abundances are from EasySpin's table, after Stone (IAEA INDC(NDS)-0658 and 0650).", "lab_check": "For nuclei other than transition-metal guests' own, the method passed its check against 73 measured couplings of 45 centres: HSE06's median error in a coupling's size was 7%, with 65 within 30%. DD-PBE0's was 7%, r²SCAN's 10% and PBEsol's 19%. HSE06's median error in 16 measured quadrupole couplings' sizes was 8%, and 58 of 71 centres had the point group of their source's model. Signs weren't checked, and many of the measured values were read from abstracts or from others' tables. Another 8 measured centres have no finished calculation.", "known_error": "In tests in HSE06 on a few centres, the largest coupling of the atom with the most spin changed by up to 7% in a cell twice as large (5 centres, in SiC, AlN, Si₃N₄ and HfO₂), by up to 3% with a higher cutoff and finer grids (9 centres), and by under 1% when relaxed further (10). In the first two of those tests, weaker couplings changed by up to 11% and 6%. All of those were at the Γ point. For five more centres in smaller cells of InGaZnO₄, In₂O₃ and ZnO, three of them at a mean-value point, the higher cutoff and finer grids changed none by over 4%. In narrower gaps the spin reaches further, and the errors are larger: for Se⁺ in Si, in PBEsol, 512 sites on a mesh changed the nearest Si's coupling by about 20%, and a weaker one by over a factor of two. Each PAW file was tested on a few small radicals or free ions, against all-electron X2C in PySCF in the same functional, with the coupling's operator by our own code. Each isotope below has VASP's error in a for the worst test with s-like spin, and for the worst with pure p or d spin, whose a comes from polarisation alone, where there was such a test. Those errors are percentages of the all-electron HSE06 value, and a positive one lies on the side away from zero. With p or d spin, much of r²SCAN's and PBEsol's difference from HSE06 in a is this error in the core's treatment, so b and the atoms' spins compare the functionals more fairly. The field gradients weren't tested in that way. Quadrupole couplings of B, Zn, Ga, Ge and In may be somewhat off. Searching 61 defects again, with three times the random moves, found a lower state at 7 of their 183 stable charges (4%).", "definitions": "Couplings are for H = S·A·I, with the state's whole spin S, and include the sign of the isotope's magnetic moment. The isotropic part a is the contact term. The axial part b is half of the dipolar principal value of largest size, so an axial tensor has a + 2b along its axis and a − b across it. At g = 2, 28.0 MHz splits a line by 1 mT. Vzz is the electric field gradient's principal value of largest size, and η is |Vxx − Vyy|/|Vzz|. In the methods other than HSE06, b and Vzz are from the principal values whose axes lie nearest to HSE06's. An atom's spin is the net spin, in electrons, of all the space that is nearer to it than to any other atom, so a vacancy's is shared among its neighbours. The parts by angular momentum are those within its PAW sphere, which misses much of a diffuse orbital and can take in some of a neighbour's. Places are in Å from the defect's middle. They and the axes are in the Cartesian frame of the primitive cell below. A small v is a vacancy.", "structure_in_HSE06": {"in_words": "One C lies 0.94 Å from a 3-fold site of O, with 1 O at 1.45 Å and 2 Hf at 2.18 to 2.20 Å. One F lies on a 3-fold site of O, with 3 Hf at 2.15 to 2.25 Å, 5 O at 2.47 to 2.78 Å and 1 C at 2.74 Å. Those two atoms are 2.74 Å apart.", "atoms_as_element_x_y_z_spin": ["C -0.32 -1.33 0.02 0.73", "F 0.32 1.33 -0.02 0.01", "O -0.49 -1.97 1.31 0.07", "Hf -1.58 2.31 -0.22 0.00", "Hf -1.61 -3.08 -0.24 0.01", "Hf 1.59 -0.43 -0.61 0.03", "Hf 1.01 1.86 2.03 0.00", "O 2.49 0.67 0.99 0.00", "O -0.74 2.88 1.64 0.00", "O 0.64 0.22 -2.38 0.00", "O -0.32 3.74 -0.93 0.00", "O 2.19 -1.88 0.77 0.01", "O 0.22 -4.05 0.08 0.03", "O 2.07 3.34 0.78 0.00", "O -3.04 -1.85 0.82 0.02", "O -0.21 0.36 2.67 0.00", "O -2.52 -1.93 -1.84 0.01", "Hf -1.94 -0.72 2.40 0.01", "O -2.10 0.77 -1.60 0.01"]}, "spin_on_all_atoms_by_element": {"HSE06": {"C": 0.73, "F": 0.01, "Hf": 0.07, "O": 0.19}, "DD-PBE0": {"C": 0.72, "F": 0.01, "Hf": 0.07, "O": 0.2}, "r²SCAN": {"C": 0.72, "F": 0.01, "Hf": 0.06, "O": 0.2}, "PBEsol": {"C": 0.67, "F": 0.01, "Hf": 0.09, "O": 0.22}}, "isotopes": {"¹³C": {"I": "1/2", "γ/2π_MHz/T": 10.708, "natural_abundance_percent": 1.07, "tests_on_radicals": {"with s-like spin": {"all_electron_a_in_HSE06_MHz": 288, "VASP's_error_percent": {"HSE06": 1, "r²SCAN": 9, "PBEsol": 5}}, "with pure p spin": {"all_electron_a_in_HSE06_MHz": 83.2, "VASP's_error_percent": {"HSE06": 5, "r²SCAN": 40, "PBEsol": 19}}, "VASP's_error_in_b_in_HSE06_percent": 3}}, "¹⁹F": {"I": "1/2", "γ/2π_MHz/T": 40.078, "natural_abundance_percent": 100.0, "tests_on_radicals": {"with s-like spin": {"all_electron_a_in_HSE06_MHz": 999, "VASP's_error_percent": {"HSE06": -1, "r²SCAN": 7, "PBEsol": 0}}, "with pure p spin": {"all_electron_a_in_HSE06_MHz": 153, "VASP's_error_percent": {"HSE06": 32, "r²SCAN": 205, "PBEsol": 59}}, "VASP's_error_in_b_in_HSE06_percent": 1}}, "¹⁷O": {"I": "5/2", "γ/2π_MHz/T": -5.774, "Q_barn": -0.0256, "natural_abundance_percent": 0.038, "tests_on_radicals": {"with s-like spin": {"all_electron_a_in_HSE06_MHz": -275, "VASP's_error_percent": {"HSE06": 3, "r²SCAN": 15, "PBEsol": 6}}, "with pure p spin": {"all_electron_a_in_HSE06_MHz": -58.8, "VASP's_error_percent": {"HSE06": 5, "r²SCAN": 69, "PBEsol": 19}}, "VASP's_error_in_b_in_HSE06_percent": 2}}, "¹⁷⁷Hf": {"I": "7/2", "γ/2π_MHz/T": 1.728, "Q_barn": 3.37, "natural_abundance_percent": 18.6, "tests_on_radicals": {"with pure d spin": "none", "with s-like spin": {"all_electron_a_in_HSE06_MHz": 511, "VASP's_error_percent": {"HSE06": 10, "r²SCAN": 10, "PBEsol": 12}}, "VASP's_error_in_b_in_HSE06_percent": -7}}}, "about_the_shells": "No symmetry was imposed on the runs. The approximate point group has those of the crystal's operations that keep the nearby atoms within 0.07 Å (0.2 Å in a flexible network, if its bonds match), and the main spins and their couplings within 15%, in HSE06 or on a mesh if one was run. Spins and tensors are averaged over it, since the supercell and its k-point often have less symmetry than the defect. Where they split like nuclei by more than that, the group found is too low. A shell is the nuclei of one element that lie about as far from the defect's middle and whose principal values match within about 5% of the largest, by symmetry or by chance. Its values are their mean, and its place, neighbours and axis are those of one of them. Only the defect's own atoms, those with the most spin and the most strongly coupled are given, and none that lies nearly as close to the defect's image in the next cell. The values are for one frozen structure, whose spin can be gathered on fewer atoms than ESR finds. A real centre that hops or tunnels between like distortions shows their average, and one on another of the host's sites may differ.", "approximate_point_group": "C1", "shells": [{"nucleus": "¹³C", "count": 1, "role": "the defect's own and the one with the most spin in HSE06", "place_Å": "-0.32 -1.33 0.02", "neighbours": "1 O at 1.45 Å and 2 Hf at 2.18 to 2.20 Å", "spin_on_each_atom": {"HSE06": 0.726, "DD-PBE0": 0.721, "r²SCAN": 0.722, "PBEsol": 0.668}, "spin_in_its_sphere_in_HSE06": {"s": 0.025, "p": 0.347}, "isotropic_a_MHz": {"HSE06": 96.1, "DD-PBE0": 94.0, "r²SCAN": 166, "PBEsol": 75.3}, "core's_part_of_a_in_HSE06_MHz": -72.5, "axial_b_MHz": {"HSE06": 64.0, "DD-PBE0": 63.8, "r²SCAN": 66.1, "PBEsol": 58.5}, "principal_values_in_HSE06_MHz": [224, 35.8, 28.5], "axis_of_b_in_HSE06": "0.70 -0.69 -0.18"}, {"nucleus": "¹⁹F", "count": 1, "role": "the defect's own", "place_Å": "0.32 1.33 -0.02", "from_the_nearest_atom_with_the_most_spin_Å": 2.74, "neighbours": "3 Hf at 2.15 to 2.25 Å", "spin_on_each_atom": {"HSE06": 0.014, "DD-PBE0": 0.014, "r²SCAN": 0.013, "PBEsol": 0.015}, "spin_in_its_sphere_in_HSE06": {"s": 0.001, "p": 0.006}, "isotropic_a_MHz": {"HSE06": 69.1, "DD-PBE0": 68.7, "r²SCAN": 67.7, "PBEsol": 64.7}, "core's_part_of_a_in_HSE06_MHz": -9.41, "axial_b_MHz": {"HSE06": 16.9, "DD-PBE0": 17.0, "r²SCAN": 17.5, "PBEsol": 17.5}, "principal_values_in_HSE06_MHz": [103, 52.5, 51.9], "axis_of_b_in_HSE06": "0.38 0.91 -0.13"}, {"nucleus": "¹⁷O", "count": 1, "place_Å": "-0.49 -1.97 1.31", "from_the_nearest_atom_with_the_most_spin_Å": 1.45, "neighbours": "1 C at 1.45 Å and 3 Hf at 2.20 to 2.21 Å", "spin_on_each_atom": {"HSE06": 0.075, "DD-PBE0": 0.075, "r²SCAN": 0.077, "PBEsol": 0.08}, "spin_in_its_sphere_in_HSE06": {"s": 0.001, "p": 0.047}, "isotropic_a_MHz": {"HSE06": -11.5, "DD-PBE0": -11.0, "r²SCAN": -22.3, "PBEsol": -5.99}, "core's_part_of_a_in_HSE06_MHz": 8.85, "axial_b_MHz": {"HSE06": -12.4, "DD-PBE0": -12.4, "r²SCAN": -11.9, "PBEsol": -12.7}, "principal_values_in_HSE06_MHz": [-36.3, 1.79, -0.13], "axis_of_b_in_HSE06": "-0.64 0.76 0.07", "quadrupole_coupling_eQVzz/h_MHz": {"HSE06": -7.25, "DD-PBE0": -7.24, "r²SCAN": -7.32, "PBEsol": -6.79}, "η_in_HSE06": 0.43}, {"nucleus": "¹⁷⁷Hf", "count": 1, "place_Å": "1.06 -3.41 1.93", "from_the_nearest_atom_with_the_most_spin_Å": 3.14, "neighbours": "7 O at 2.03 to 2.23 Å", "spin_on_each_atom": {"HSE06": 0.01, "DD-PBE0": 0.01, "r²SCAN": 0.011, "PBEsol": 0.013}, "spin_in_its_sphere_in_HSE06": {"s": 0.001, "p": 0.001, "d": 0.008}, "isotropic_a_MHz": {"HSE06": 28.1, "DD-PBE0": 28.5, "r²SCAN": 28.9, "PBEsol": 32.1}, "axial_b_MHz": {"HSE06": 1.97, "DD-PBE0": 2.01, "r²SCAN": 1.89, "PBEsol": 2.35}, "principal_values_in_HSE06_MHz": [32.0, 26.4, 25.8], "axis_of_b_in_HSE06": "-0.66 0.71 -0.24"}, {"nucleus": "¹⁷O", "count": 1, "place_Å": "0.22 -4.05 0.08", "from_the_nearest_atom_with_the_most_spin_Å": 2.77, "neighbours": "3 Hf at 2.05 to 2.13 Å", "spin_on_each_atom": {"HSE06": 0.026, "DD-PBE0": 0.026, "r²SCAN": 0.027, "PBEsol": 0.03}, "spin_in_its_sphere_in_HSE06": {"s": 0.001, "p": 0.016}, "isotropic_a_MHz": {"HSE06": -6.28, "DD-PBE0": -6.15, "r²SCAN": -8.16, "PBEsol": -5.04}, "core's_part_of_a_in_HSE06_MHz": 2.68, "axial_b_MHz": {"HSE06": -3.47, "DD-PBE0": -3.51, "r²SCAN": -3.75, "PBEsol": -3.81}, "principal_values_in_HSE06_MHz": [-13.2, -3.0, -2.61], "axis_of_b_in_HSE06": "0.36 0.82 -0.45", "quadrupole_coupling_eQVzz/h_MHz": {"HSE06": 0.75, "DD-PBE0": 0.71, "r²SCAN": 0.58, "PBEsol": 0.52}, "η_in_HSE06": 0.99}, {"nucleus": "¹⁷O", "count": 1, "place_Å": "-2.57 0.72 0.99", "from_the_nearest_atom_with_the_most_spin_Å": 3.19, "neighbours": "4 Hf at 2.12 to 2.25 Å", "spin_on_each_atom": {"HSE06": 0.018, "DD-PBE0": 0.018, "r²SCAN": 0.018, "PBEsol": 0.02}, "spin_in_its_sphere_in_HSE06": {"s": 0.001, "p": 0.009}, "isotropic_a_MHz": {"HSE06": -6.54, "DD-PBE0": -6.45, "r²SCAN": -7.6, "PBEsol": -5.54}, "core's_part_of_a_in_HSE06_MHz": 1.49, "axial_b_MHz": {"HSE06": -2.12, "DD-PBE0": -2.15, "r²SCAN": -2.41, "PBEsol": -2.26}, "principal_values_in_HSE06_MHz": [-10.8, -4.45, -4.4], "axis_of_b_in_HSE06": "0.77 -0.49 -0.40", "quadrupole_coupling_eQVzz/h_MHz": {"HSE06": -0.87, "DD-PBE0": -0.87, "r²SCAN": -0.88, "PBEsol": -0.84}, "η_in_HSE06": 0.54}, {"nucleus": "¹⁷⁷Hf", "count": 1, "place_Å": "1.59 -0.43 -0.61", "from_the_nearest_atom_with_the_most_spin_Å": 2.2, "neighbours": "5 O at 2.09 to 2.16 Å, 1 C at 2.20 Å and 1 F at 2.25 Å", "spin_on_each_atom": {"HSE06": 0.029, "DD-PBE0": 0.03, "r²SCAN": 0.026, "PBEsol": 0.035}, "spin_in_its_sphere_in_HSE06": {"p": 0.002, "d": 0.019}, "isotropic_a_MHz": {"HSE06": 1.99, "DD-PBE0": 2.58, "r²SCAN": -1.75, "PBEsol": 7.47}, "axial_b_MHz": {"HSE06": 4.17, "DD-PBE0": 4.23, "r²SCAN": 4.07, "PBEsol": 4.56}, "principal_values_in_HSE06_MHz": [10.3, -2.73, -1.63], "axis_of_b_in_HSE06": "0.51 0.84 0.18"}, {"nucleus": "¹⁷O", "count": 1, "place_Å": "2.19 -1.88 0.77", "from_the_nearest_atom_with_the_most_spin_Å": 2.68, "neighbours": "4 Hf at 2.09 to 2.23 Å", "spin_on_each_atom": {"HSE06": 0.015, "DD-PBE0": 0.015, "r²SCAN": 0.015, "PBEsol": 0.016}, "spin_in_its_sphere_in_HSE06": {"s": 0.001, "p": 0.008}, "isotropic_a_MHz": {"HSE06": -5.73, "DD-PBE0": -5.63, "r²SCAN": -6.89, "PBEsol": -4.64}, "core's_part_of_a_in_HSE06_MHz": 1.39, "axial_b_MHz": {"HSE06": -2.1, "DD-PBE0": -2.12, "r²SCAN": -2.33, "PBEsol": -2.19}, "principal_values_in_HSE06_MHz": [-9.92, -3.69, -3.57], "axis_of_b_in_HSE06": "0.90 0.18 0.39", "quadrupole_coupling_eQVzz/h_MHz": {"HSE06": -0.91, "DD-PBE0": -0.91, "r²SCAN": -0.9, "PBEsol": -0.87}, "η_in_HSE06": 0.42}], "agreement_between_methods": {"about": "Each is against HSE06. The overlap is 1 − Σ|s − s′|/Σ(|s| + |s′|) over all atoms, and is 1 where their spins are the same. The counts and the mean are over the shells above that have a principal value of 5 MHz or more in HSE06, and the mean is of the changes' sizes, in the principal value whose axis lies nearest to that of HSE06's largest. DD-PBE0 has nearly HSE06's share of exact exchange in this host, so their agreement is little test.", "DD-PBE0": {"overlap_of_the_atoms'_spins": 1.0, "shells_with_the_same_sign_of_a": "8 of 8", "same_strongest_shell": true, "mean_change_in_the_largest_principal_value_percent": 2}, "r²SCAN": {"overlap_of_the_atoms'_spins": 0.99, "shells_with_the_same_sign_of_a": "7 of 8", "same_strongest_shell": true, "mean_change_in_the_largest_principal_value_percent": 19}, "PBEsol": {"overlap_of_the_atoms'_spins": 0.94, "shells_with_the_same_sign_of_a": "8 of 8", "same_strongest_shell": true, "mean_change_in_the_largest_principal_value_percent": 16}}, "host_crystal": {"space_group": "P2_1/c", "primitive_cell_Å": ["5.1136 0.0000 -0.0068", "0.0000 5.1816 0.0000", "-0.8647 0.0000 5.2237"], "supercell_matrix": [[-1, 2, -1], [1, 2, 1], [2, -1, -1]], "nearest_image_Å": 12.4}, "run_times": ["a rough start in PBEsol or PBEsol+U, an HSE06 relaxation, and the couplings in HSE06 and then in the three other methods, in VASP (144 atoms): 5,675 s on 16 vCPUs (AMD EPYC)."]}